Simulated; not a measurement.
{"formula": "PbBiO2Br", "space_group": "Cmcm", "property": "spin–orbit splittings at the band edges", "method": {"name": "r²SCAN with spin–orbit coupling", "program": "dft", "known_error": "In our tests on 11 semiconductors with no atom heavier than tellurium, r²SCAN's split-off energies were typically 5% under the measured ones (in Carrier and Wei, arXiv:cond-mat/0403409), while its gaps are usually too narrow, and its spin splittings have had only one test against measurement (Sakano et al., arXiv:1205.3005)."}, "notes": ["The bands, and so the gap, were made self-consistent with spin–orbit coupling, with no atom moved.", "The crystal has an inversion, which with time reversal keeps every level twofold, so no band's spins are split.", "Coordinates of k are in the reciprocal axes of the conventional cell.", "The remaining notes are on the crystal's structure and ground state.", "With spin–orbit coupling a gap in r²SCAN is usually too narrow, so it needn't be nearer the real one than the gap without."], "values": {"r²SCAN_gap_without_the_coupling_eV": 2.4, "r²SCAN_gap_with_the_coupling_eV": 2.2, "valence_top_at": "near k = (0.4, 1, 0.42)", "conduction_bottom_at": "Γ", "valence_spin_splitting_meV": 0, "valence_spin_splitting_coefficient_α_eV_Å": 0, "conduction_spin_splitting_meV": 0, "conduction_spin_splitting_coefficient_α_eV_Å": 0}, "measured": ["Measured on PbBiO2Br (I4/mmm): band gap 2.47 eV.", "Measured on PbBiO2Br (alloy, I4/mmm): band gap 2.47 eV (optical absorption edge)."], "structure": {"cell": {"a": 5.714, "b": 12.952, "c": 5.648}, "sites": [["Pb", "4c", 0, 0.1013, 0.25], ["Bi", "4c", 0, 0.4158, 0.25], ["O", "8e", 0.2646, 0, 0], ["Br", "4c", 0, 0.7545, 0.25]], "relaxed_in": "r²SCAN", "starting_structure": "a calculated one from the Open Quantum Materials Database"}, "ground_state": {"method": "r²SCAN", "program": "dft", "energy_above_hull_meV_per_atom": 0, "magnetic_order": "none"}, "notes_on_the_results": {"notes": ["Without the coupling, neither edge is a threefold level that lies clear of the other bands, so no split-off energy is given.", "The remaining notes are on the crystal's structure and ground state.", "Without spin–orbit coupling, a wide gap in r²SCAN of an oxide of Bi is typically within about 10% of the measured edge of absorption."]}, "run_times": {"this_property": ["r²SCAN+SOC single point with band energies (10 atoms, 48 k-points, with a search for the band edges over many further k-points): 14 s on 16 vCPUs (Intel Xeon)."]}}